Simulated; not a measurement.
{"material": "PdSn₄ on CdZnTe₂(110)", "family": "metallic compounds on III–V and II–VI semiconductors", "design": {"semiconductor": "CdZnTe2", "face": "(110)", "contact": "PdSn4"}, "name": "PdSn₄ on CdZnTe₂(110)", "semiconductor": "CdZnTe2", "semiconductor_face": "(110)", "contact": "PdSn4", "contact_structure": "relaxed from COD 1536196", "contact_space_group": "Ccce", "spin": "none, so any magnetic order is left out", "terminating_element": null, "segregated_element": null, "method": "Periodic cells of alternating semiconductor and contact, each with two interfaces and its own orientation of the contact, which takes the strain. The learned potential PET-MAD chose each cell's endings and arrangement. Our DFT code then relaxed all but the semiconductor's middle in r²SCAN (PAW, 480 eV). A barrier joins r²SCAN's Fermi level to the bulk's HSE06 band edges through the electrostatic potential in that middle, with spin–orbit coupling in the valence edge. It and the interface energy are means of the cell's two interfaces. The interface energy is against the bulk semiconductor and the strained contact, whose strain energy is the learned potential's, at the chemical potentials given, which are in the middle of any range that is left free, and against the pure element for any added atoms. That with no reservoir has each cell at the potentials that favour it least, of those that the two crystals allow with the difference between the two mixed elements held as given. A relaxation has settled once its forces are under 0.12 eV/Å and the next step promises under 0.03 eV, or once they are under 0.35 eV/Å and two steps have gained under 0.03 eV.", "check_against_measurements": {"summary": "This method failed its comparison with measurements on such contacts. Against 47 published barriers of cleanly laid contacts on III–V crystals, nearly all pure metals and two on an antimony-covered face, it was 0.30 eV off (root mean square), and 0.19 eV too low on average. The difference between two contacts on one crystal was 0.22 eV off, which is worse than the 0.17 eV of predicting none, though the difference between two semiconductors under one metal did beat that. These compounds, the ordered alloys and interface energies are unchecked. So these values are this method's, and aren't known to be a real contact's.", "properties": {}}, "notes": ["every interface is clean and at 0 K; the search lets the outer 3 to 4 Å of each crystal mix, which for a reactive metal can take up most or all of the contact, as that may be only 11 Å thick", "the search is short and can miss the lowest arrangement, and the barriers have no image lowering or band bending", "the k-mesh is shifted to leave out the zone's centre, so states at a band's very edge aren't sampled; a negative barrier means that the Fermi level lies in the band, and its size is rough", "VASP supplied the band edges' small steps from the k-mesh to the true extrema, and the spin–orbit shift", "the two mixed elements' chemical potentials differ as the energies of formation of CdTe and ZnTe do, or as nearly as the contact allows", "CdZnTe₂ is an ordered crystal, which stands for the alloy with equal parts", "a parent compound's calculated gap is 0.2 to 0.4 eV too narrow, so this crystal's is probably narrower than the real alloy's", "the comparison with measurements above has no II–VI crystal; in a separate one, electron barriers on ZnS, ZnTe and CdTe were nearly 0.4 eV too low"], "electron_barrier_eV": 0.72, "hole_barrier_eV": 0.76, "hse06_band_gap_eV": 1.48, "interface_energy_J_per_m2": 0.48, "interface_energy_with_no_reservoir_J_per_m2": 0.6, "values_are": "means over the cells", "cells_without_a_result": 0, "barrier_standard_error_eV": 0.07, "barrier_standard_error_is": "from the 0.14 eV by which such a contact's cells usually scatter", "chemical_potentials_against_the_elements_eV": {"Cd": -0.56, "Zn": -0.56, "Te": -0.56, "Pd": -0.63, "Sn": -0.16}, "cells": [{"contact_face": "(010)", "contact_strains_percent": [4.2, -1.8], "area_angstrom2": 85.5, "formula": "Cd21Pd14Sn48Te39Zn18", "electron_barrier_eV": 0.71, "hole_barrier_eV": 0.77, "interface_energy_J_per_m2": 0.42, "k_mesh": [4, 2, 1], "largest_force_eV_per_angstrom": 0.045, "relaxation_settled": true, "thickest_mixed_layer_angstrom": 0.0, "contact_atoms": 62, "contact_atoms_over_3.6_angstrom_from_the_semiconductors": 44, "structure_from_the_learned_potential": {"lattice_angstrom": [[0.0, 6.376, 0.0], [-13.403, 0.0, 0.0], [3.452, -0.017, 46.863]], "species": ["Sn", "Sn", "Sn", "Sn", "Sn", "Sn", "Sn", "Sn", "Pd", "Pd", "Pd", "Pd", "Sn", "Sn", "Sn", "Sn", "Sn", "Sn", "Sn", "Sn", "Pd", "Cd", "Cd", "Cd", "Te", "Te", "Te", "Te", "Te", "Zn", "Zn", "Te", "Zn", "Cd", "Te", "Cd", "Te", "Cd", "Te", "Zn", "Te", "Zn", "Te", "Zn", "Te", "Te", "Cd", "Te", "Cd", "Te", "Cd", "Zn", "Te", "Zn", "Te", "Zn", "Te", "Te", "Cd", "Te", "Cd", "Te", "Cd", "Zn", "Te", "Zn", "Te", "Zn", "Te", "Te", "Cd", "Te", "Cd", "Te", "Cd", "Zn", "Te", "Zn", "Te", "Zn", "Te", "Te", "Cd", "Te", "Cd", "Te", "Cd", "Zn", "Te", "Zn", "Zn", "Te", "Te", "Te", "Te", "Te", "Cd", "Cd", "Cd", "Pd", "Sn", "Sn", "Sn", "Sn", "Sn", "Sn", "Sn", "Sn", "Pd", "Pd", "Pd", "Pd", "Sn", "Sn", "Sn", "Sn", "Sn", "Sn", "Sn", "Sn", "Sn", "Sn", "Sn", "Sn", "Sn", "Sn", "Sn", "Sn", "Pd", "Pd", "Pd", "Pd", "Sn", "Sn", "Sn", "Sn", "Sn", "Sn", "Sn", "Sn"], "cartesian_positions_angstrom": [[-1.683, 5.991, -20.347], [-0.628, 2.84, -20.313], [-8.391, 5.958, -20.253], [-3.864, 1.759, -20.279], [-10.619, 1.709, -20.221], [-4.93, 4.86, -20.216], [-11.611, 4.993, -20.155], [-7.255, 2.744, -20.14], [-12.954, 0.766, -19.014], [-6.027, 0.638, -18.894], [-2.712, 3.861, -18.752], [-9.454, 3.8, -18.727], [-0.306, 4.872, -17.654], [-7.147, 4.923, -17.58], [-11.63, 2.68, -17.456], [-3.75, 5.992, -17.317], [-4.8, 2.578, -17.336], [-8.066, 1.754, -17.195], [-1.53, 1.736, -17.104], [-10.095, 5.845, -16.8], [-12.554, 0.489, -16.224], [-6.723, 3.114, -14.825], [-2.091, 3.238, -14.615], [-11.454, 2.785, -14.554], [-4.431, 4.924, -14.53], [-13.28, 5.04, -14.33], [-9.119, 4.644, -14.283], [-6.716, 1.452, -12.46], [-2.221, 1.513, -12.341], [-4.452, 0.047, -12.313], [-8.946, 6.334, -12.238], [-11.173, 1.418, -12.151], [-0.019, 0.022, -12.074], [-6.68, 3.133, -10.163], [-4.49, 4.932, -10.097], [-2.283, 3.181, -10.055], [-8.883, 4.907, -10.006], [-11.138, 3.239, -9.993], [-0.032, 4.874, -9.944], [-8.912, 0.014, -7.794], [-11.164, 1.455, -7.805], [-4.486, -0.014, -7.823], [-6.692, 1.488, -7.854], [-13.415, 0.022, -7.777], [-2.259, 1.461, -7.823], [-8.936, 4.912, -5.585], [-11.169, 3.188, -5.585], [-4.468, 4.912, -5.585], [-6.702, 3.188, -5.585], [-13.403, 4.912, -5.585], [-2.234, 3.188, -5.585], [-8.936, 0.0, -3.351], [-11.169, 1.464, -3.351], [-4.468, 0.0, -3.351], [-6.702, 1.464, -3.351], [-13.403, 0.0, -3.351], [-2.234, 1.464, -3.351], [-8.936, 4.912, -1.117], [-11.169, 3.188, -1.117], [-4.468, 4.912, -1.117], [-6.702, 3.188, -1.117], [-13.403, 4.912, -1.117], [-2.234, 3.188, -1.117], [-8.936, 0.0, 1.117], [-11.169, 1.464, 1.117], [-4.468, 0.0, 1.117], [-6.702, 1.464, 1.117], [-13.403, 0.0, 1.117], [-2.234, 1.464, 1.117], [-8.936, 4.912, 3.351], [-11.169, 3.188, 3.351], [-4.468, 4.912, 3.351], [-6.702, 3.188, 3.351], [-13.403, 4.912, 3.351], [-2.234, 3.188, 3.351], [-8.936, 0.0, 5.585], [-11.169, 1.464, 5.585], [-4.468, 0.0, 5.585], [-6.702, 1.464, 5.585], [-13.403, 0.0, 5.585], [-2.234, 1.464, 5.585], [-8.902, 4.856, 7.736], [-11.201, 3.232, 7.785], [-4.442, 4.928, 7.85], [-6.638, 3.17, 7.826], [-13.461, 4.893, 7.784], [-2.258, 3.108, 7.897], [-8.914, 0.02, 9.852], [-11.172, 1.403, 9.932], [-4.483, 0.032, 10.075], [0.004, 6.324, 10.014], [-6.714, 1.503, 10.109], [-2.227, 1.446, 10.216], [-13.229, 4.627, 12.052], [-9.067, 5.03, 12.099], [-4.518, 4.908, 12.291], [-10.901, 2.782, 12.327], [-6.858, 3.228, 12.386], [-2.232, 3.108, 12.58], [-9.787, 0.471, 13.994], [-12.249, 5.836, 14.568], [-7.405, 1.722, 14.869], [-0.874, 1.75, 14.953], [-5.186, 5.981, 15.086], [-4.126, 2.572, 15.106], [-10.706, 2.667, 15.223], [-1.792, 4.919, 15.354], [-8.628, 4.86, 15.426], [-6.219, 3.851, 16.522], [-12.884, 3.789, 16.491], [-2.904, 0.633, 16.663], [-9.378, 0.759, 16.782], [-1.68, 2.738, 17.906], [-10.73, 4.985, 17.922], [-4.005, 4.852, 17.987], [-11.72, 1.7, 17.987], [-5.074, 1.749, 18.046], [-0.545, 5.946, 18.025], [-8.307, 2.831, 18.086], [-7.254, 5.977, 18.118], [-7.22, 4.868, 20.906], [-0.529, 4.867, 20.845], [-8.303, 1.685, 20.924], [-1.605, 1.701, 20.856], [-4.965, 2.729, 20.893], [-11.659, 2.729, 20.822], [-3.882, 5.917, 20.898], [-10.577, 5.896, 20.846], [-6.091, 0.61, 22.355], [-12.79, 0.61, 22.277], [-9.44, 3.807, 22.318], [-2.738, 3.802, 22.316], [-8.31, 5.898, 23.789], [-1.598, 5.917, 23.737], [-7.224, 2.725, 23.81], [-0.518, 2.724, 23.741], [-4.952, 4.865, 23.788], [-11.666, 4.865, 23.73], [-3.874, 1.697, 23.776], [-10.582, 1.682, 23.712]]}, "structure_relaxed_in_r2scan": {"lattice_angstrom": [[0.0, 6.376, 0.0], [-13.403, 0.0, 0.0], [3.382, -0.043, 46.82]], "species": ["Sn", "Sn", "Sn", "Sn", "Sn", "Sn", "Sn", "Sn", "Pd", "Pd", "Pd", "Pd", "Sn", "Sn", "Sn", "Sn", "Sn", "Sn", "Sn", "Sn", "Pd", "Cd", "Cd", "Cd", "Te", "Te", "Te", "Te", "Te", "Zn", "Zn", "Te", "Zn", "Cd", "Te", "Cd", "Te", "Cd", "Te", "Zn", "Te", "Zn", "Te", "Zn", "Te", "Te", "Cd", "Te", "Cd", "Te", "Cd", "Zn", "Te", "Zn", "Te", "Zn", "Te", "Te", "Cd", "Te", "Cd", "Te", "Cd", "Zn", "Te", "Zn", "Te", "Zn", "Te", "Te", "Cd", "Te", "Cd", "Te", "Cd", "Zn", "Te", "Zn", "Te", "Zn", "Te", "Te", "Cd", "Te", "Cd", "Te", "Cd", "Zn", "Te", "Zn", "Zn", "Te", "Te", "Te", "Te", "Te", "Cd", "Cd", "Cd", "Pd", "Sn", "Sn", "Sn", "Sn", "Sn", "Sn", "Sn", "Sn", "Pd", "Pd", "Pd", "Pd", "Sn", "Sn", "Sn", "Sn", "Sn", "Sn", "Sn", "Sn", "Sn", "Sn", "Sn", "Sn", "Sn", "Sn", "Sn", "Sn", "Pd", "Pd", "Pd", "Pd", "Sn", "Sn", "Sn", "Sn", "Sn", "Sn", "Sn", "Sn"], "cartesian_positions_angstrom": [[-1.649, 6.008, -20.327], [-0.606, 2.829, -20.33], [-8.389, 5.983, -20.214], [-3.873, 1.742, -20.301], [-10.616, 1.717, -20.185], [-4.924, 4.886, -20.247], [-11.59, 4.982, -20.174], [-7.239, 2.794, -20.158], [-12.938, 0.757, -18.997], [-6.061, 0.658, -18.918], [-2.71, 3.861, -18.798], [-9.454, 3.791, -18.689], [-0.303, 4.837, -17.641], [-7.119, 4.916, -17.551], [-11.657, 2.684, -17.426], [-3.767, 5.998, -17.346], [-4.84, 2.609, -17.372], [-8.088, 1.746, -17.189], [-1.556, 1.724, -17.177], [-10.089, 5.85, -16.826], [-12.573, 0.468, -16.216], [-6.763, 3.092, -14.822], [-2.072, 3.231, -14.649], [-11.454, 2.724, -14.55], [-4.425, 4.903, -14.541], [-13.262, 5.035, -14.317], [-9.146, 4.634, -14.28], [-6.714, 1.444, -12.456], [-2.219, 1.518, -12.353], [-4.442, 0.036, -12.325], [-8.947, 6.333, -12.245], [-11.17, 1.418, -12.116], [-0.023, 0.025, -12.075], [-6.68, 3.133, -10.175], [-4.49, 4.934, -10.093], [-2.287, 3.182, -10.076], [-8.879, 4.908, -10.002], [-11.141, 3.258, -9.991], [-0.037, 4.879, -9.938], [-8.909, 0.019, -7.795], [-11.161, 1.462, -7.803], [-4.485, -0.012, -7.826], [-6.689, 1.493, -7.855], [-13.417, 0.031, -7.777], [-2.259, 1.469, -7.827], [-8.936, 4.912, -5.585], [-11.169, 3.188, -5.585], [-4.468, 4.912, -5.585], [-6.702, 3.188, -5.585], [-13.403, 4.912, -5.585], [-2.234, 3.188, -5.585], [-8.936, 0.0, -3.351], [-11.169, 1.464, -3.351], [-4.468, 0.0, -3.351], [-6.702, 1.464, -3.351], [-13.403, 0.0, -3.351], [-2.234, 1.464, -3.351], [-8.936, 4.912, -1.117], [-11.169, 3.188, -1.117], [-4.468, 4.912, -1.117], [-6.702, 3.188, -1.117], [-13.403, 4.912, -1.117], [-2.234, 3.188, -1.117], [-8.936, 0.0, 1.117], [-11.169, 1.464, 1.117], [-4.468, 0.0, 1.117], [-6.702, 1.464, 1.117], [-13.403, 0.0, 1.117], [-2.234, 1.464, 1.117], [-8.936, 4.912, 3.351], [-11.169, 3.188, 3.351], [-4.468, 4.912, 3.351], [-6.702, 3.188, 3.351], [-13.403, 4.912, 3.351], [-2.234, 3.188, 3.351], [-8.936, 0.0, 5.585], [-11.169, 1.464, 5.585], [-4.468, 0.0, 5.585], [-6.702, 1.464, 5.585], [-13.403, 0.0, 5.585], [-2.234, 1.464, 5.585], [-8.896, 4.856, 7.732], [-11.201, 3.245, 7.782], [-4.441, 4.926, 7.846], [-6.637, 3.166, 7.841], [-13.465, 4.889, 7.78], [-2.262, 3.104, 7.905], [-8.908, 0.02, 9.857], [-11.172, 1.4, 9.898], [-4.488, 0.017, 10.088], [0.004, 6.321, 10.021], [-6.709, 1.505, 10.122], [-2.224, 1.438, 10.213], [-13.199, 4.622, 12.055], [-9.076, 5.022, 12.093], [-4.512, 4.891, 12.31], [-10.89, 2.715, 12.327], [-6.865, 3.215, 12.423], [-2.18, 3.078, 12.587], [-9.76, 0.451, 13.994], [-12.247, 5.836, 14.599], [-7.371, 1.71, 14.952], [-0.844, 1.735, 14.962], [-5.16, 5.984, 15.121], [-4.084, 2.595, 15.146], [-10.672, 2.67, 15.2], [-1.808, 4.901, 15.33], [-8.623, 4.821, 15.42], [-6.213, 3.845, 16.574], [-12.874, 3.776, 16.464], [-2.865, 0.645, 16.694], [-9.386, 0.742, 16.773], [-1.684, 2.777, 17.939], [-10.739, 4.971, 17.95], [-4.0, 4.872, 18.025], [-11.71, 1.702, 17.96], [-5.051, 1.725, 18.078], [-0.534, 5.963, 17.998], [-8.314, 2.81, 18.111], [-7.275, 5.988, 18.111], [-7.255, 4.87, 20.898], [-0.551, 4.862, 20.789], [-8.308, 1.675, 20.919], [-1.607, 1.68, 20.85], [-4.943, 2.744, 20.881], [-11.657, 2.756, 20.795], [-3.905, 5.942, 20.888], [-10.593, 5.923, 20.815], [-6.105, 0.617, 22.346], [-12.799, 0.617, 22.263], [-9.452, 3.817, 22.304], [-2.752, 3.809, 22.305], [-8.312, 5.921, 23.792], [-1.596, 5.939, 23.721], [-7.248, 2.757, 23.811], [-0.557, 2.744, 23.724], [-4.95, 4.86, 23.819], [-11.649, 4.868, 23.708], [-3.892, 1.673, 23.755], [-10.595, 1.671, 23.686]]}}, {"contact_face": "(010)", "contact_strains_percent": [3.2, -0.9], "area_angstrom2": 85.5, "formula": "Cd21Pd14Sn48Te39Zn18", "electron_barrier_eV": 0.74, "hole_barrier_eV": 0.74, "interface_energy_J_per_m2": 0.43, "k_mesh": [4, 2, 1], "largest_force_eV_per_angstrom": 0.068, "relaxation_settled": true, "thickest_mixed_layer_angstrom": 0.0, "contact_atoms": 62, "contact_atoms_over_3.6_angstrom_from_the_semiconductors": 46, "structure_from_the_learned_potential": {"lattice_angstrom": [[0.0, 6.376, 0.0], [-13.403, 0.0, 0.0], [3.741, -0.135, 46.878]], "species": ["Sn", "Sn", "Sn", "Sn", "Sn", "Sn", "Sn", "Sn", "Pd", "Pd", "Pd", "Pd", "Sn", "Sn", "Sn", "Sn", "Sn", "Sn", "Sn", "Sn", "Pd", "Pd", "Cd", "Cd", "Cd", "Te", "Te", "Te", "Te", "Te", "Zn", "Te", "Zn", "Zn", "Cd", "Cd", "Te", "Cd", "Te", "Te", "Zn", "Te", "Zn", "Te", "Zn", "Te", "Te", "Cd", "Te", "Cd", "Te", "Cd", "Zn", "Te", "Zn", "Te", "Zn", "Te", "Te", "Cd", "Te", "Cd", "Te", "Cd", "Zn", "Te", "Zn", "Te", "Zn", "Te", "Te", "Cd", "Te", "Cd", "Te", "Cd", "Zn", "Te", "Zn", "Te", "Zn", "Te", "Te", "Cd", "Te", "Cd", "Te", "Cd", "Zn", "Zn", "Zn", "Te", "Te", "Te", "Te", "Te", "Te", "Cd", "Cd", "Cd", "Sn", "Sn", "Sn", "Sn", "Sn", "Sn", "Sn", "Sn", "Pd", "Pd", "Pd", "Pd", "Sn", "Sn", "Sn", "Sn", "Sn", "Sn", "Sn", "Sn", "Sn", "Sn", "Sn", "Sn", "Sn", "Sn", "Sn", "Sn", "Pd", "Pd", "Pd", "Pd", "Sn", "Sn", "Sn", "Sn", "Sn", "Sn", "Sn", "Sn"], "cartesian_positions_angstrom": [[-1.344, 6.069, -20.455], [-0.321, 2.903, -20.395], [-3.552, 1.847, -20.372], [-4.642, 4.948, -20.375], [-10.324, 1.822, -20.322], [-8.062, 6.039, -20.312], [-6.998, 2.855, -20.28], [-11.227, 5.072, -20.212], [-12.64, 0.827, -19.106], [-5.765, 0.745, -19.095], [-2.409, 3.942, -18.847], [-9.134, 3.871, -18.726], [-13.408, 4.926, -17.758], [-3.418, 6.175, -17.642], [-6.804, 4.982, -17.618], [-11.366, 2.726, -17.514], [-4.604, 2.836, -17.459], [-7.859, 1.716, -17.266], [-1.269, 1.859, -17.168], [-9.891, 5.856, -16.824], [-12.355, 0.558, -16.292], [-5.554, 0.629, -16.239], [-2.152, 3.418, -14.718], [-6.546, 2.893, -14.71], [-11.351, 2.853, -14.589], [-4.562, 5.067, -14.5], [-13.228, 5.089, -14.437], [-8.951, 4.576, -14.333], [-2.235, 1.58, -12.439], [-6.719, 1.421, -12.29], [-8.93, 6.27, -12.261], [-11.144, 1.403, -12.216], [-4.441, 0.051, -12.223], [-0.032, 0.069, -12.164], [-2.241, 3.163, -10.09], [-6.684, 3.181, -10.071], [-4.449, 4.917, -10.042], [-11.158, 3.212, -10.039], [-0.025, 4.905, -10.018], [-8.916, 4.9, -9.992], [-8.93, 0.021, -7.793], [-11.177, 1.465, -7.817], [-4.463, -0.003, -7.808], [-6.691, 1.469, -7.822], [-13.411, 0.003, -7.801], [-2.239, 1.469, -7.835], [-8.936, 4.912, -5.585], [-11.169, 3.188, -5.585], [-4.468, 4.912, -5.585], [-6.702, 3.188, -5.585], [-13.403, 4.912, -5.585], [-2.234, 3.188, -5.585], [-8.936, 0.0, -3.351], [-11.169, 1.464, -3.351], [-4.468, 0.0, -3.351], [-6.702, 1.464, -3.351], [-13.403, 0.0, -3.351], [-2.234, 1.464, -3.351], [-8.936, 4.912, -1.117], [-11.169, 3.188, -1.117], [-4.468, 4.912, -1.117], [-6.702, 3.188, -1.117], [-13.403, 4.912, -1.117], [-2.234, 3.188, -1.117], [-8.936, 0.0, 1.117], [-11.169, 1.464, 1.117], [-4.468, 0.0, 1.117], [-6.702, 1.464, 1.117], [-13.403, 0.0, 1.117], [-2.234, 1.464, 1.117], [-8.936, 4.912, 3.351], [-11.169, 3.188, 3.351], [-4.468, 4.912, 3.351], [-6.702, 3.188, 3.351], [-13.403, 4.912, 3.351], [-2.234, 3.188, 3.351], [-8.936, 0.0, 5.585], [-11.169, 1.464, 5.585], [-4.468, 0.0, 5.585], [-6.702, 1.464, 5.585], [-13.403, 0.0, 5.585], [-2.234, 1.464, 5.585], [-8.958, 4.895, 7.776], [-11.186, 3.154, 7.848], [-4.452, 4.899, 7.795], [-6.702, 3.212, 7.792], [-13.401, 4.907, 7.822], [-2.215, 3.167, 7.835], [-8.919, 0.024, 9.946], [-4.494, 0.023, 9.976], [-13.399, 6.341, 10.066], [-6.702, 1.486, 10.018], [-2.236, 1.419, 10.076], [-11.18, 1.447, 10.115], [-8.918, 5.007, 12.162], [-4.523, 4.912, 12.171], [-0.008, 4.832, 12.271], [-2.292, 3.136, 12.279], [-6.789, 3.123, 12.312], [-11.089, 3.148, 12.366], [-6.705, 1.719, 14.872], [-3.369, 2.538, 14.996], [-4.514, 5.942, 15.018], [-0.02, 1.722, 15.044], [-10.07, 2.667, 15.07], [-11.079, 5.916, 15.154], [-7.787, 4.849, 15.156], [-1.043, 4.765, 15.216], [-5.44, 3.76, 16.462], [-8.791, 0.629, 16.503], [-2.152, 0.549, 16.511], [-12.198, 3.788, 16.61], [-7.593, 2.701, 17.87], [-11.036, 1.632, 17.885], [-3.292, 4.805, 17.931], [-9.897, 4.81, 17.912], [-1.026, 2.685, 17.934], [-13.292, 5.961, 17.944], [-4.305, 1.656, 17.95], [-6.58, 5.911, 17.969], [-9.917, 1.64, 20.772], [-3.245, 1.646, 20.812], [-13.299, 2.726, 20.789], [-6.577, 2.71, 20.79], [-0.954, 5.906, 20.806], [-7.61, 5.903, 20.803], [-10.981, 4.833, 20.785], [-4.287, 4.83, 20.814], [-12.13, 0.594, 22.202], [-5.43, 0.58, 22.261], [-8.771, 3.781, 22.223], [-2.089, 3.766, 22.252], [-0.935, 1.625, 23.665], [-7.618, 1.669, 23.678], [-10.989, 2.725, 23.628], [-4.29, 2.713, 23.714], [-13.263, 4.838, 23.646], [-6.601, 4.836, 23.732], [-9.908, 5.918, 23.628], [-3.245, 5.887, 23.699]]}, "structure_relaxed_in_r2scan": {"lattice_angstrom": [[0.0, 6.376, 0.0], [-13.403, 0.0, 0.0], [3.686, -0.105, 46.796]], "species": ["Sn", "Sn", "Sn", "Sn", "Sn", "Sn", "Sn", "Sn", "Pd", "Pd", "Pd", "Pd", "Sn", "Sn", "Sn", "Sn", "Sn", "Sn", "Sn", "Sn", "Pd", "Pd", "Cd", "Cd", "Cd", "Te", "Te", "Te", "Te", "Te", "Zn", "Te", "Zn", "Zn", "Cd", "Cd", "Te", "Cd", "Te", "Te", "Zn", "Te", "Zn", "Te", "Zn", "Te", "Te", "Cd", "Te", "Cd", "Te", "Cd", "Zn", "Te", "Zn", "Te", "Zn", "Te", "Te", "Cd", "Te", "Cd", "Te", "Cd", "Zn", "Te", "Zn", "Te", "Zn", "Te", "Te", "Cd", "Te", "Cd", "Te", "Cd", "Zn", "Te", "Zn", "Te", "Zn", "Te", "Te", "Cd", "Te", "Cd", "Te", "Cd", "Zn", "Zn", "Zn", "Te", "Te", "Te", "Te", "Te", "Te", "Cd", "Cd", "Cd", "Sn", "Sn", "Sn", "Sn", "Sn", "Sn", "Sn", "Sn", "Pd", "Pd", "Pd", "Pd", "Sn", "Sn", "Sn", "Sn", "Sn", "Sn", "Sn", "Sn", "Sn", "Sn", "Sn", "Sn", "Sn", "Sn", "Sn", "Sn", "Pd", "Pd", "Pd", "Pd", "Sn", "Sn", "Sn", "Sn", "Sn", "Sn", "Sn", "Sn"], "cartesian_positions_angstrom": [[-1.316, 6.093, -20.433], [-0.249, 2.915, -20.396], [-3.545, 1.818, -20.364], [-4.657, 4.938, -20.343], [-10.292, 1.816, -20.286], [-8.055, 6.046, -20.301], [-6.96, 2.866, -20.266], [-11.24, 5.036, -20.228], [-12.59, 0.815, -19.105], [-5.777, 0.739, -19.082], [-2.387, 3.937, -18.899], [-9.115, 3.865, -18.705], [-13.388, 4.917, -17.759], [-3.423, 6.173, -17.67], [-6.756, 4.911, -17.6], [-11.376, 2.749, -17.504], [-4.574, 2.814, -17.431], [-7.867, 1.689, -17.297], [-1.247, 1.815, -17.327], [-9.898, 5.883, -16.878], [-12.362, 0.557, -16.282], [-5.577, 0.584, -16.244], [-2.177, 3.448, -14.712], [-6.605, 2.847, -14.741], [-11.335, 2.818, -14.601], [-4.611, 5.049, -14.475], [-13.233, 5.083, -14.434], [-8.979, 4.607, -14.35], [-2.252, 1.586, -12.456], [-6.743, 1.44, -12.278], [-8.944, 6.278, -12.268], [-11.156, 1.416, -12.196], [-4.464, 0.058, -12.222], [-0.047, 0.077, -12.177], [-2.25, 3.174, -10.116], [-6.695, 3.195, -10.074], [-4.459, 4.93, -10.035], [-11.168, 3.229, -10.039], [-0.032, 4.918, -10.017], [-8.924, 4.909, -9.99], [-8.932, 0.028, -7.793], [-11.179, 1.473, -7.817], [-4.464, 0.006, -7.805], [-6.692, 1.477, -7.822], [-13.416, 0.012, -7.8], [-2.24, 1.484, -7.845], [-8.936, 4.912, -5.585], [-11.169, 3.188, -5.585], [-4.468, 4.912, -5.585], [-6.702, 3.188, -5.585], [-13.403, 4.912, -5.585], [-2.234, 3.188, -5.585], [-8.936, 0.0, -3.351], [-11.169, 1.464, -3.351], [-4.468, 0.0, -3.351], [-6.702, 1.464, -3.351], [-13.403, 0.0, -3.351], [-2.234, 1.464, -3.351], [-8.936, 4.912, -1.117], [-11.169, 3.188, -1.117], [-4.468, 4.912, -1.117], [-6.702, 3.188, -1.117], [-13.403, 4.912, -1.117], [-2.234, 3.188, -1.117], [-8.936, 0.0, 1.117], [-11.169, 1.464, 1.117], [-4.468, 0.0, 1.117], [-6.702, 1.464, 1.117], [-13.403, 0.0, 1.117], [-2.234, 1.464, 1.117], [-8.936, 4.912, 3.351], [-11.169, 3.188, 3.351], [-4.468, 4.912, 3.351], [-6.702, 3.188, 3.351], [-13.403, 4.912, 3.351], [-2.234, 3.188, 3.351], [-8.936, 0.0, 5.585], [-11.169, 1.464, 5.585], [-4.468, 0.0, 5.585], [-6.702, 1.464, 5.585], [-13.403, 0.0, 5.585], [-2.234, 1.464, 5.585], [-8.956, 4.894, 7.776], [-11.186, 3.154, 7.856], [-4.448, 4.896, 7.789], [-6.701, 3.216, 7.797], [-13.4, 4.904, 7.817], [-2.214, 3.16, 7.85], [-8.914, 0.019, 9.954], [-4.499, 0.016, 9.979], [-13.392, 6.325, 10.073], [-6.7, 1.493, 10.02], [-2.23, 1.407, 10.082], [-11.174, 1.442, 10.11], [-8.902, 5.036, 12.203], [-4.537, 4.913, 12.179], [0.006, 4.819, 12.277], [-2.306, 3.151, 12.268], [-6.796, 3.086, 12.348], [-11.062, 3.146, 12.358], [-6.675, 1.679, 14.901], [-3.309, 2.572, 15.024], [-4.506, 5.945, 15.047], [0.026, 1.69, 15.031], [-10.021, 2.681, 15.046], [-11.102, 5.976, 15.244], [-7.817, 4.799, 15.22], [-1.056, 4.721, 15.261], [-5.438, 3.747, 16.487], [-8.785, 0.639, 16.527], [-2.125, 0.561, 16.548], [-12.155, 3.774, 16.603], [-7.582, 2.692, 17.914], [-11.017, 1.625, 17.898], [-3.284, 4.805, 17.928], [-9.888, 4.802, 17.956], [-0.984, 2.7, 17.936], [-13.273, 5.965, 17.935], [-4.302, 1.641, 17.954], [-6.582, 5.924, 17.97], [-9.931, 1.61, 20.774], [-3.256, 1.612, 20.792], [-13.309, 2.74, 20.764], [-6.587, 2.739, 20.781], [-0.95, 5.927, 20.784], [-7.619, 5.914, 20.79], [-10.988, 4.822, 20.766], [-4.29, 4.824, 20.776], [-12.149, 0.597, 22.193], [-5.442, 0.583, 22.232], [-8.783, 3.78, 22.214], [-2.106, 3.757, 22.223], [-0.958, 1.616, 23.632], [-7.619, 1.655, 23.652], [-10.99, 2.752, 23.615], [-4.298, 2.725, 23.673], [-13.306, 4.823, 23.639], [-6.613, 4.837, 23.71], [-9.904, 5.946, 23.604], [-3.253, 5.902, 23.676]]}}, {"contact_face": "(110)", "contact_strains_percent": [1.1, -0.9], "area_angstrom2": 85.5, "formula": "Cd19Pd10Sn38Te39Zn18", "electron_barrier_eV": 0.63, "hole_barrier_eV": 0.85, "interface_energy_J_per_m2": 0.52, "k_mesh": [4, 2, 1], "largest_force_eV_per_angstrom": 0.06, "relaxation_settled": true, "thickest_mixed_layer_angstrom": 0.7, "contact_atoms": 48, "contact_atoms_over_3.6_angstrom_from_the_semiconductors": 34, "structure_from_the_learned_potential": {"lattice_angstrom": [[0.0, 6.376, 0.0], [-13.403, 0.0, 0.0], [-4.839, 0.133, 42.557]], "species": ["Sn", "Sn", "Pd", "Pd", "Sn", "Sn", "Sn", "Sn", "Pd", "Pd", "Sn", "Sn", "Sn", "Sn", "Cd", "Cd", "Sn", "Te", "Te", "Te", "Te", "Te", "Zn", "Zn", "Te", "Zn", "Cd", "Cd", "Te", "Cd", "Te", "Te", "Zn", "Te", "Zn", "Te", "Zn", "Te", "Te", "Cd", "Te", "Cd", "Te", "Cd", "Zn", "Te", "Zn", "Te", "Zn", "Te", "Te", "Cd", "Te", "Cd", "Te", "Cd", "Zn", "Te", "Zn", "Te", "Zn", "Te", "Te", "Cd", "Te", "Cd", "Te", "Cd", "Zn", "Te", "Zn", "Te", "Zn", "Te", "Te", "Cd", "Te", "Cd", "Te", "Cd", "Zn", "Zn", "Zn", "Te", "Te", "Te", "Te", "Te", "Te", "Cd", "Cd", "Sn", "Sn", "Sn", "Sn", "Sn", "Pd", "Pd", "Sn", "Sn", "Sn", "Sn", "Pd", "Pd", "Sn", "Sn", "Sn", "Sn", "Sn", "Sn", "Sn", "Sn", "Sn", "Sn", "Pd", "Pd", "Sn", "Sn", "Sn", "Sn", "Sn", "Sn", "Sn", "Sn"], "cartesian_positions_angstrom": [[-6.658, 0.771, -19.412], [0.007, 0.888, -19.463], [-11.537, 5.209, -19.691], [-4.82, 5.064, -19.462], [-0.43, 4.185, -18.356], [-7.188, 3.968, -18.255], [-10.691, 3.336, -17.812], [-3.973, 3.048, -17.673], [-12.949, 2.031, -17.02], [-6.29, 1.749, -16.949], [-11.133, 0.048, -17.144], [-4.374, 6.185, -16.833], [-8.212, 6.293, -16.628], [-1.34, 0.09, -16.542], [-1.978, 2.788, -15.254], [-11.294, 3.055, -14.902], [-6.601, 2.884, -14.639], [-0.135, 4.829, -14.365], [-4.38, 4.658, -14.214], [-8.846, 4.683, -14.214], [-2.268, 1.514, -12.5], [-11.19, 1.444, -12.474], [-4.394, 6.352, -12.166], [-0.089, 0.021, -12.205], [-6.687, 1.419, -12.155], [-8.968, 6.371, -12.138], [-11.203, 3.129, -10.169], [-2.213, 3.142, -10.172], [-13.405, 4.9, -10.032], [-6.698, 3.261, -9.964], [-4.43, 4.903, -9.971], [-8.985, 4.895, -9.97], [-8.973, 0.026, -7.769], [-11.193, 1.489, -7.86], [-4.438, 0.027, -7.772], [-6.708, 1.451, -7.812], [-13.411, -0.004, -7.801], [-2.222, 1.492, -7.862], [-8.936, 4.912, -5.585], [-11.169, 3.188, -5.585], [-4.468, 4.912, -5.585], [-6.702, 3.188, -5.585], [-13.403, 4.912, -5.585], [-2.234, 3.188, -5.585], [-8.936, 0.0, -3.351], [-11.169, 1.464, -3.351], [-4.468, 0.0, -3.351], [-6.702, 1.464, -3.351], [-13.403, 0.0, -3.351], [-2.234, 1.464, -3.351], [-8.936, 4.912, -1.117], [-11.169, 3.188, -1.117], [-4.468, 4.912, -1.117], [-6.702, 3.188, -1.117], [-13.403, 4.912, -1.117], [-2.234, 3.188, -1.117], [-8.936, 0.0, 1.117], [-11.169, 1.464, 1.117], [-4.468, 0.0, 1.117], [-6.702, 1.464, 1.117], [-13.403, 0.0, 1.117], [-2.234, 1.464, 1.117], [-8.936, 4.912, 3.351], [-11.169, 3.188, 3.351], [-4.468, 4.912, 3.351], [-6.702, 3.188, 3.351], [-13.403, 4.912, 3.351], [-2.234, 3.188, 3.351], [-8.936, 0.0, 5.585], [-11.169, 1.464, 5.585], [-4.468, 0.0, 5.585], [-6.702, 1.464, 5.585], [-13.403, 0.0, 5.585], [-2.234, 1.464, 5.585], [-8.897, 4.869, 7.77], [-11.146, 3.17, 7.837], [-4.498, 4.903, 7.797], [-6.693, 3.096, 7.904], [-13.401, 4.877, 7.763], [-2.25, 3.205, 7.804], [-4.448, 0.055, 9.952], [-13.415, -0.04, 9.955], [-8.929, 6.321, 9.971], [-11.176, 1.383, 10.035], [-2.208, 1.503, 10.08], [-6.712, 1.465, 10.249], [-13.397, 4.718, 12.072], [-9.033, 4.715, 12.089], [-4.352, 4.852, 12.116], [-11.178, 2.818, 12.489], [-6.64, 3.086, 12.707], [-2.262, 2.894, 12.761], [-9.951, 0.077, 14.313], [-3.423, 0.198, 14.363], [-0.373, -0.094, 14.648], [-7.104, 0.1, 15.035], [-5.298, 2.036, 14.93], [-11.863, 1.825, 14.886], [-7.464, 3.443, 15.654], [-0.626, 3.235, 15.621], [-10.857, 4.087, 15.971], [-4.278, 4.219, 16.153], [-13.246, 5.232, 17.36], [-6.566, 5.283, 17.555], [-4.704, 0.939, 17.337], [-11.398, 0.88, 17.352], [-1.698, 0.984, 17.607], [-8.451, 1.0, 17.689], [-2.204, 4.109, 18.363], [-8.975, 4.117, 18.44], [-12.468, 3.187, 19.054], [-5.807, 3.187, 19.119], [-12.958, -0.005, 19.918], [-6.281, -0.013, 20.079], [-1.4, 2.094, 20.19], [-8.12, 2.072, 20.239], [-3.254, 0.02, 20.335], [-9.966, -0.022, 20.525], [-3.718, 3.234, 21.263], [-10.458, 3.175, 21.351], [-0.59, 4.147, 21.947], [-7.345, 4.106, 22.04], [-1.073, 1.039, 22.77], [-7.843, 1.008, 22.832]]}, "structure_relaxed_in_r2scan": {"lattice_angstrom": [[0.0, 6.376, 0.0], [-13.403, 0.0, 0.0], [-4.883, 0.136, 42.571]], "species": ["Sn", "Sn", "Pd", "Pd", "Sn", "Sn", "Sn", "Sn", "Pd", "Pd", "Sn", "Sn", "Sn", "Sn", "Cd", "Cd", "Sn", "Te", "Te", "Te", "Te", "Te", "Zn", "Zn", "Te", "Zn", "Cd", "Cd", "Te", "Cd", "Te", "Te", "Zn", "Te", "Zn", "Te", "Zn", "Te", "Te", "Cd", "Te", "Cd", "Te", "Cd", "Zn", "Te", "Zn", "Te", "Zn", "Te", "Te", "Cd", "Te", "Cd", "Te", "Cd", "Zn", "Te", "Zn", "Te", "Zn", "Te", "Te", "Cd", "Te", "Cd", "Te", "Cd", "Zn", "Te", "Zn", "Te", "Zn", "Te", "Te", "Cd", "Te", "Cd", "Te", "Cd", "Zn", "Zn", "Zn", "Te", "Te", "Te", "Te", "Te", "Te", "Cd", "Cd", "Sn", "Sn", "Sn", "Sn", "Sn", "Pd", "Pd", "Sn", "Sn", "Sn", "Sn", "Pd", "Pd", "Sn", "Sn", "Sn", "Sn", "Sn", "Sn", "Sn", "Sn", "Sn", "Sn", "Pd", "Pd", "Sn", "Sn", "Sn", "Sn", "Sn", "Sn", "Sn", "Sn"], "cartesian_positions_angstrom": [[-6.604, 0.802, -19.412], [0.015, 0.878, -19.475], [-11.545, 5.177, -19.714], [-4.834, 5.052, -19.482], [-0.421, 4.161, -18.386], [-7.176, 4.006, -18.252], [-10.693, 3.293, -17.816], [-3.938, 3.04, -17.658], [-12.949, 1.992, -17.009], [-6.283, 1.771, -16.941], [-11.118, 0.013, -17.203], [-4.37, 6.175, -16.852], [-8.225, 6.307, -16.611], [-1.35, 0.038, -16.556], [-1.905, 2.72, -15.291], [-11.31, 3.075, -14.924], [-6.599, 2.902, -14.636], [-0.148, 4.839, -14.346], [-4.392, 4.669, -14.213], [-8.846, 4.687, -14.2], [-2.27, 1.523, -12.473], [-11.209, 1.454, -12.477], [-4.411, 6.364, -12.175], [-0.107, 0.028, -12.2], [-6.697, 1.438, -12.145], [-8.972, 6.389, -12.146], [-11.204, 3.136, -10.191], [-2.224, 3.153, -10.177], [-13.408, 4.904, -10.025], [-6.706, 3.275, -9.976], [-4.436, 4.914, -9.964], [-8.992, 4.906, -9.966], [-8.974, 0.033, -7.774], [-11.193, 1.498, -7.86], [-4.442, 0.034, -7.776], [-6.71, 1.461, -7.809], [-13.41, -0.001, -7.806], [-2.221, 1.497, -7.856], [-8.936, 4.912, -5.585], [-11.169, 3.188, -5.585], [-4.468, 4.912, -5.585], [-6.702, 3.188, -5.585], [-13.403, 4.912, -5.585], [-2.234, 3.188, -5.585], [-8.936, 0.0, -3.351], [-11.169, 1.464, -3.351], [-4.468, 0.0, -3.351], [-6.702, 1.464, -3.351], [-13.403, 0.0, -3.351], [-2.234, 1.464, -3.351], [-8.936, 4.912, -1.117], [-11.169, 3.188, -1.117], [-4.468, 4.912, -1.117], [-6.702, 3.188, -1.117], [-13.403, 4.912, -1.117], [-2.234, 3.188, -1.117], [-8.936, 0.0, 1.117], [-11.169, 1.464, 1.117], [-4.468, 0.0, 1.117], [-6.702, 1.464, 1.117], [-13.403, 0.0, 1.117], [-2.234, 1.464, 1.117], [-8.936, 4.912, 3.351], [-11.169, 3.188, 3.351], [-4.468, 4.912, 3.351], [-6.702, 3.188, 3.351], [-13.403, 4.912, 3.351], [-2.234, 3.188, 3.351], [-8.936, 0.0, 5.585], [-11.169, 1.464, 5.585], [-4.468, 0.0, 5.585], [-6.702, 1.464, 5.585], [-13.403, 0.0, 5.585], [-2.234, 1.464, 5.585], [-8.891, 4.872, 7.766], [-11.147, 3.181, 7.844], [-4.489, 4.895, 7.782], [-6.689, 3.094, 7.921], [-13.399, 4.884, 7.766], [-2.241, 3.196, 7.828], [-4.413, 0.038, 9.948], [-13.409, -0.027, 9.974], [-8.915, 6.339, 9.968], [-11.158, 1.398, 10.018], [-2.2, 1.509, 10.105], [-6.676, 1.461, 10.25], [-13.356, 4.732, 12.085], [-8.991, 4.722, 12.059], [-4.283, 4.822, 12.103], [-11.118, 2.814, 12.49], [-6.601, 3.12, 12.694], [-2.204, 2.859, 12.853], [-9.913, 0.112, 14.272], [-3.394, 0.124, 14.383], [-0.339, -0.106, 14.628], [-7.098, 0.119, 15.084], [-5.244, 2.014, 14.9], [-11.864, 1.849, 14.867], [-7.488, 3.396, 15.599], [-0.656, 3.19, 15.636], [-10.864, 4.139, 15.961], [-4.288, 4.22, 16.147], [-13.28, 5.205, 17.34], [-6.565, 5.233, 17.506], [-4.721, 0.924, 17.349], [-11.457, 0.878, 17.308], [-1.688, 1.008, 17.626], [-8.478, 0.995, 17.669], [-2.251, 4.139, 18.387], [-8.984, 4.12, 18.425], [-12.519, 3.183, 19.083], [-5.829, 3.156, 19.103], [-12.954, 0.004, 19.883], [-6.308, -0.053, 20.029], [-1.429, 2.097, 20.24], [-8.129, 2.061, 20.214], [-3.294, 0.004, 20.342], [-9.959, -0.045, 20.514], [-3.774, 3.22, 21.248], [-10.448, 3.152, 21.319], [-0.623, 4.154, 21.982], [-7.371, 4.142, 22.022], [-1.108, 1.024, 22.788], [-7.893, 1.041, 22.848]]}}, {"contact_face": "(011)", "contact_strains_percent": [1.4, -1.8], "area_angstrom2": 85.5, "formula": "Cd21Pd10Sn37Te40Zn18", "electron_barrier_eV": 0.81, "hole_barrier_eV": 0.67, "interface_energy_J_per_m2": 0.57, "k_mesh": [4, 2, 1], "largest_force_eV_per_angstrom": 0.053, "relaxation_settled": true, "thickest_mixed_layer_angstrom": 0.0, "contact_atoms": 47, "contact_atoms_over_3.6_angstrom_from_the_semiconductors": 33, "structure_from_the_learned_potential": {"lattice_angstrom": [[0.0, 6.376, 0.0], [-13.403, 0.0, 0.0], [-1.345, -0.444, 43.375]], "species": ["Pd", "Sn", "Pd", "Sn", "Sn", "Sn", "Sn", "Sn", "Pd", "Sn", "Pd", "Sn", "Sn", "Sn", "Te", "Te", "Cd", "Cd", "Te", "Cd", "Te", "Zn", "Te", "Te", "Zn", "Te", "Zn", "Te", "Cd", "Cd", "Te", "Cd", "Te", "Zn", "Te", "Zn", "Te", "Zn", "Te", "Te", "Cd", "Te", "Cd", "Te", "Cd", "Zn", "Te", "Zn", "Te", "Zn", "Te", "Te", "Cd", "Te", "Cd", "Te", "Cd", "Zn", "Te", "Zn", "Te", "Zn", "Te", "Te", "Cd", "Te", "Cd", "Te", "Cd", "Zn", "Te", "Zn", "Te", "Zn", "Te", "Te", "Cd", "Te", "Cd", "Te", "Cd", "Te", "Zn", "Zn", "Zn", "Te", "Te", "Cd", "Te", "Te", "Te", "Cd", "Cd", "Sn", "Sn", "Pd", "Sn", "Pd", "Sn", "Sn", "Sn", "Sn", "Sn", "Sn", "Sn", "Sn", "Pd", "Pd", "Sn", "Sn", "Sn", "Sn", "Sn", "Sn", "Sn", "Sn", "Pd", "Pd", "Sn", "Sn", "Sn", "Sn", "Sn", "Sn", "Sn", "Sn"], "cartesian_positions_angstrom": [[-4.118, 2.849, -20.279], [-2.278, 4.933, -20.025], [-10.767, 2.918, -19.971], [-8.924, 0.835, -19.741], [-1.809, 1.746, -19.387], [-8.384, 3.935, -18.62], [-11.434, 5.045, -18.305], [-5.059, 0.953, -18.42], [-2.693, 6.195, -17.667], [-4.556, 4.24, -17.833], [-9.185, 6.186, -17.277], [-10.806, 1.966, -17.34], [-0.632, 4.73, -16.943], [-7.395, 1.75, -16.828], [-1.109, 1.788, -16.481], [-8.936, 5.096, -14.726], [-11.014, 3.197, -14.659], [-6.703, 3.321, -14.532], [-4.451, 5.023, -14.529], [-2.394, 3.198, -14.216], [-13.367, 4.74, -14.133], [-8.921, 6.392, -12.388], [-11.128, 1.506, -12.369], [-6.7, 1.488, -12.338], [-4.531, 6.295, -12.223], [-2.285, 1.384, -12.136], [-13.367, 0.124, -12.132], [-8.922, 4.941, -10.12], [-6.735, 3.151, -10.06], [-11.124, 3.194, -10.087], [-13.372, 4.916, -9.998], [-2.232, 3.227, -9.985], [-4.506, 4.88, -9.99], [-8.94, -0.019, -7.835], [-11.157, 1.477, -7.843], [-4.481, 0.007, -7.795], [-6.718, 1.457, -7.815], [-13.386, 0.016, -7.785], [-2.234, 1.453, -7.798], [-8.936, 4.912, -5.585], [-11.169, 3.188, -5.585], [-4.468, 4.912, -5.585], [-6.702, 3.188, -5.585], [-13.403, 4.912, -5.585], [-2.234, 3.188, -5.585], [-8.936, 0.0, -3.351], [-11.169, 1.464, -3.351], [-4.468, 0.0, -3.351], [-6.702, 1.464, -3.351], [-13.403, 0.0, -3.351], [-2.234, 1.464, -3.351], [-8.936, 4.912, -1.117], [-11.169, 3.188, -1.117], [-4.468, 4.912, -1.117], [-6.702, 3.188, -1.117], [-13.403, 4.912, -1.117], [-2.234, 3.188, -1.117], [-8.936, 0.0, 1.117], [-11.169, 1.464, 1.117], [-4.468, 0.0, 1.117], [-6.702, 1.464, 1.117], [-13.403, 0.0, 1.117], [-2.234, 1.464, 1.117], [-8.936, 4.912, 3.351], [-11.169, 3.188, 3.351], [-4.468, 4.912, 3.351], [-6.702, 3.188, 3.351], [-13.403, 4.912, 3.351], [-2.234, 3.188, 3.351], [-8.936, 0.0, 5.585], [-11.169, 1.464, 5.585], [-4.468, 0.0, 5.585], [-6.702, 1.464, 5.585], [-13.403, 0.0, 5.585], [-2.234, 1.464, 5.585], [-8.858, 4.897, 7.808], [-11.118, 3.246, 7.767], [-4.483, 4.944, 7.865], [-6.649, 3.115, 7.889], [-13.431, 4.854, 7.718], [-2.296, 3.17, 7.839], [-11.138, 1.374, 9.877], [-0.039, 0.027, 9.83], [-8.885, 6.32, 10.06], [-4.42, 0.018, 10.134], [-2.219, 1.518, 10.13], [-6.687, 1.469, 10.205], [-11.204, 3.019, 12.106], [0.029, 4.898, 11.971], [-9.019, 4.853, 12.288], [-4.357, 4.952, 12.392], [-6.621, 3.215, 12.516], [-2.172, 3.131, 12.549], [-12.149, 0.65, 13.841], [-5.269, 1.388, 14.447], [-10.017, 5.642, 14.95], [-11.908, 3.692, 14.934], [-3.435, 5.831, 14.856], [-1.508, 1.466, 14.869], [-8.033, 3.731, 15.391], [-7.671, 0.435, 15.885], [-1.166, 4.619, 15.845], [-4.189, 3.582, 16.263], [-10.784, 1.297, 16.615], [-10.354, 4.496, 17.486], [-3.674, 0.485, 17.276], [-1.831, 2.493, 17.548], [-8.546, 2.382, 17.788], [-6.554, 4.454, 17.92], [-13.444, 0.38, 17.817], [-12.945, 3.58, 18.775], [-6.23, 1.193, 18.644], [-2.608, 4.599, 19.187], [-9.391, 0.31, 19.441], [-2.057, 1.398, 20.165], [-8.902, 3.49, 20.293], [-7.027, 5.543, 20.434], [-0.284, 5.654, 20.488], [-11.905, 1.402, 20.759], [-5.071, 3.545, 20.622], [-4.672, 0.326, 21.335], [-11.354, 4.557, 21.723], [-7.77, 1.199, 22.216], [-1.014, 3.558, 22.185], [-7.448, 4.433, 22.989], [-0.429, 0.328, 23.124]]}, "structure_relaxed_in_r2scan": {"lattice_angstrom": [[0.0, 6.376, 0.0], [-13.403, 0.0, 0.0], [-1.262, -0.423, 43.389]], "species": ["Pd", "Sn", "Pd", "Sn", "Sn", "Sn", "Sn", "Sn", "Pd", "Sn", "Pd", "Sn", "Sn", "Sn", "Te", "Te", "Cd", "Cd", "Te", "Cd", "Te", "Zn", "Te", "Te", "Zn", "Te", "Zn", "Te", "Cd", "Cd", "Te", "Cd", "Te", "Zn", "Te", "Zn", "Te", "Zn", "Te", "Te", "Cd", "Te", "Cd", "Te", "Cd", "Zn", "Te", "Zn", "Te", "Zn", "Te", "Te", "Cd", "Te", "Cd", "Te", "Cd", "Zn", "Te", "Zn", "Te", "Zn", "Te", "Te", "Cd", "Te", "Cd", "Te", "Cd", "Zn", "Te", "Zn", "Te", "Zn", "Te", "Te", "Cd", "Te", "Cd", "Te", "Cd", "Te", "Zn", "Zn", "Zn", "Te", "Te", "Cd", "Te", "Te", "Te", "Cd", "Cd", "Sn", "Sn", "Pd", "Sn", "Pd", "Sn", "Sn", "Sn", "Sn", "Sn", "Sn", "Sn", "Sn", "Pd", "Pd", "Sn", "Sn", "Sn", "Sn", "Sn", "Sn", "Sn", "Sn", "Pd", "Pd", "Sn", "Sn", "Sn", "Sn", "Sn", "Sn", "Sn", "Sn"], "cartesian_positions_angstrom": [[-4.17, 2.824, -20.253], [-2.318, 4.916, -20.013], [-10.831, 2.904, -19.941], [-8.999, 0.814, -19.745], [-1.864, 1.679, -19.435], [-8.419, 3.892, -18.67], [-11.427, 5.068, -18.312], [-5.111, 0.88, -18.463], [-2.761, 6.156, -17.626], [-4.642, 4.2, -17.828], [-9.174, 6.161, -17.269], [-10.8, 1.945, -17.317], [-0.618, 4.782, -16.936], [-7.38, 1.764, -16.838], [-1.058, 1.785, -16.579], [-8.896, 5.116, -14.703], [-10.969, 3.202, -14.672], [-6.663, 3.325, -14.567], [-4.401, 5.044, -14.544], [-2.361, 3.187, -14.246], [-13.34, 4.724, -14.129], [-8.895, 6.402, -12.37], [-11.107, 1.514, -12.372], [-6.672, 1.51, -12.347], [-4.519, 6.298, -12.22], [-2.268, 1.387, -12.156], [-13.35, 0.125, -12.148], [-8.911, 4.94, -10.109], [-6.726, 3.153, -10.063], [-11.124, 3.2, -10.099], [-13.366, 4.921, -10.002], [-2.223, 3.228, -10.007], [-4.497, 4.881, -9.988], [-8.939, -0.016, -7.834], [-11.154, 1.484, -7.844], [-4.474, 0.013, -7.797], [-6.713, 1.46, -7.813], [-13.383, 0.019, -7.788], [-2.228, 1.462, -7.802], [-8.936, 4.912, -5.585], [-11.169, 3.188, -5.585], [-4.468, 4.912, -5.585], [-6.702, 3.188, -5.585], [-13.403, 4.912, -5.585], [-2.234, 3.188, -5.585], [-8.936, 0.0, -3.351], [-11.169, 1.464, -3.351], [-4.468, 0.0, -3.351], [-6.702, 1.464, -3.351], [-13.403, 0.0, -3.351], [-2.234, 1.464, -3.351], [-8.936, 4.912, -1.117], [-11.169, 3.188, -1.117], [-4.468, 4.912, -1.117], [-6.702, 3.188, -1.117], [-13.403, 4.912, -1.117], [-2.234, 3.188, -1.117], [-8.936, 0.0, 1.117], [-11.169, 1.464, 1.117], [-4.468, 0.0, 1.117], [-6.702, 1.464, 1.117], [-13.403, 0.0, 1.117], [-2.234, 1.464, 1.117], [-8.936, 4.912, 3.351], [-11.169, 3.188, 3.351], [-4.468, 4.912, 3.351], [-6.702, 3.188, 3.351], [-13.403, 4.912, 3.351], [-2.234, 3.188, 3.351], [-8.936, 0.0, 5.585], [-11.169, 1.464, 5.585], [-4.468, 0.0, 5.585], [-6.702, 1.464, 5.585], [-13.403, 0.0, 5.585], [-2.234, 1.464, 5.585], [-8.866, 4.906, 7.814], [-11.122, 3.253, 7.771], [-4.491, 4.947, 7.86], [-6.665, 3.122, 7.884], [-13.434, 4.859, 7.716], [-2.303, 3.18, 7.839], [-11.149, 1.382, 9.879], [-0.056, 0.048, 9.821], [-8.895, 6.33, 10.072], [-4.424, 0.038, 10.115], [-2.227, 1.548, 10.134], [-6.697, 1.488, 10.199], [-11.246, 3.005, 12.116], [0.019, 4.924, 11.958], [-9.047, 4.844, 12.307], [-4.373, 4.979, 12.374], [-6.632, 3.215, 12.524], [-2.189, 3.142, 12.578], [-12.175, 0.596, 13.895], [-5.295, 1.354, 14.405], [-9.996, 5.598, 14.929], [-11.912, 3.649, 14.937], [-3.436, 5.808, 14.843], [-1.518, 1.472, 14.873], [-7.958, 3.772, 15.434], [-7.673, 0.433, 15.876], [-1.18, 4.628, 15.846], [-4.174, 3.538, 16.256], [-10.8, 1.28, 16.613], [-10.343, 4.497, 17.473], [-3.703, 0.494, 17.248], [-1.855, 2.486, 17.522], [-8.566, 2.361, 17.806], [-6.507, 4.389, 17.981], [-13.432, 0.367, 17.829], [-12.952, 3.549, 18.728], [-6.284, 1.108, 18.592], [-2.587, 4.592, 19.191], [-9.389, 0.275, 19.455], [-2.059, 1.393, 20.131], [-8.901, 3.487, 20.286], [-7.03, 5.512, 20.486], [-0.275, 5.64, 20.475], [-11.888, 1.407, 20.752], [-5.022, 3.596, 20.692], [-4.685, 0.406, 21.285], [-11.356, 4.555, 21.741], [-7.778, 1.222, 22.229], [-1.002, 3.523, 22.196], [-7.396, 4.468, 23.02], [-0.378, 0.319, 23.09]]}}], "notes_on_the_results": {"notes": ["the search could add or remove atoms at the chemical potentials given, as if from a reservoir, and the interface energy includes what that gained; had the two crystals been their only source, with pure elements left over or the alloy's proportions shifted, the same cells would give 0.60 J/m², or less if those elements reacted in turn"]}, "run_times": ["structure search with the learned potential PET-MAD, 5 runs (123 to 140 atoms): 428 to 712 s each on 16 vCPUs (AMD EPYC, Intel Xeon).", "r²SCAN relaxation in our DFT code, 4 runs (124 to 140 atoms): 158 to 426 s each on 16 vCPUs (AMD EPYC, Intel Xeon).", "r²SCAN single point in our DFT code (140 atoms): 421 s on 60 vCPUs (Intel Xeon).", "r²SCAN single point in our DFT code (140 atoms): 112 s on 60 vCPUs (AMD EPYC).", "r²SCAN single point in our DFT code, 2 runs (124 to 126 atoms): 309 to 351 s each on 16 vCPUs (Intel Xeon)."]}